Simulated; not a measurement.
{"series": "Core levels of the products of the adsorption of compounds of Zr on β-Si₃N₄(0001) with 6.0 OH and 6.0 NH per nm²", "what_changes": "the ligands", "about": "These values are gathered from the members' own records, and the series may have further members that aren't given here. A pair of members is compared in the methods that have both. The methods disagree on it if two put it in opposite orders, each by more than any stated margin, and it's otherwise too close to tell if one is within that margin. Signs are counted likewise. A percentage is null where the mean size is within the margin. Agreement between methods doesn't show that they're right.", "quantities": [{"quantity": "Zr 3d5/2 binding energy from the clean face's vacuum level, in eV", "methods_and_checks": ["Plane-wave PAW DFT in VASP 6.6.1, as the difference of total energies with and without a core hole, corrected on a surface for the hole's periodic images. Each functional takes the same structure, which r²SCAN+rVV10 in our DFT code relaxed, mostly from a learned potential's proposal. Each element's binding energies are tied to one measured line, so the functionals' agreement on their size shows little, and it's their changes between members that test them. The runs have a frozen core, and on our test molecules r²SCAN's 2p shifts of Al, Si, P and S were on average 6 to 7% larger than all-electron PySCF's, by up to 0.6 eV, and some metals' were off by as large a share or more. A small shift whose initial- and final-state parts nearly cancel can be off by a larger one. A member with unlike atoms of an element gives the sort that its note names. Unless the quantity names an element, that atom can be of another element from one member to the next, as the one that binds comes first. Outside metals each face has its own zero, its vacuum level, so a change of binding energy between faces includes that of their potentials, and spectra wouldn't show it as it stands. Members can differ in their site and coverage, and their own records have the known errors."], "members": [{"member": "Zr(NMe2)4", "note": "3d5/2 of Zr in C8H25N4Zr, bonded to 4 N, and to O of the surface; its sort is unchecked against measurements", "r²SCAN": 186.33, "HSE06": 186.35, "PBEsol": 185.99}, {"member": "ZrCp(NMe2)3", "note": "3d5/2 of Zr in C11H24N3Zr, bonded to 3 N and 5 C, and to O of the surface; its sort is unchecked against measurements", "r²SCAN": 186.08, "HSE06": 186.02, "PBEsol": 185.76}, {"member": "Zr(NEtMe)4", "note": "3d5/2 of Zr in C12H33N4Zr, bonded to 4 N, and to O of the surface; its sort is unchecked against measurements", "r²SCAN": 185.7, "HSE06": 185.69, "PBEsol": 185.36}], "agreement": {"margin": 0.1, "all methods": {"on_each_member's_sign": {"agree": 3, "disagree": 0}, "on_each_pair's_order": {"agree": 3, "disagree": 0}}, "HSE06 against r²SCAN": {"on_each_member's_sign": {"agree": 3, "disagree": 0}, "on_each_pair's_order": {"agree": 3, "disagree": 0}, "mean_difference": -0.0167, "mean_absolute_difference_as_percent_of_the_mean_size": 0.0, "mean_absolute_difference_in_changes_between_members_as_percent_of_their_mean_size": 12.7}, "PBEsol against r²SCAN": {"on_each_member's_sign": {"agree": 3, "disagree": 0}, "on_each_pair's_order": {"agree": 3, "disagree": 0}, "mean_difference": -0.333, "mean_absolute_difference_as_percent_of_the_mean_size": 0.2, "mean_absolute_difference_in_changes_between_members_as_percent_of_their_mean_size": 3.2}}}, {"quantity": "shift of the named atom's line from the free molecule's, in eV", "methods_and_checks": ["Plane-wave PAW DFT in VASP 6.6.1, as the difference of total energies with and without a core hole, corrected on a surface for the hole's periodic images. Each functional takes the same structure, which r²SCAN+rVV10 in our DFT code relaxed, mostly from a learned potential's proposal. Each element's binding energies are tied to one measured line, so the functionals' agreement on their size shows little, and it's their changes between members that test them. The runs have a frozen core, and on our test molecules r²SCAN's 2p shifts of Al, Si, P and S were on average 6 to 7% larger than all-electron PySCF's, by up to 0.6 eV, and some metals' were off by as large a share or more. A small shift whose initial- and final-state parts nearly cancel can be off by a larger one. A member with unlike atoms of an element gives the sort that its note names. Unless the quantity names an element, that atom can be of another element from one member to the next, as the one that binds comes first. Outside metals each face has its own zero, its vacuum level, so a change of binding energy between faces includes that of their potentials, and spectra wouldn't show it as it stands. Members can differ in their site and coverage, and their own records have the known errors."], "members": [{"member": "Zr(NMe2)4", "note": "3d5/2 of Zr in C8H25N4Zr, bonded to 4 N, and to O of the surface; counted from free Zr(NMe2)4's Zr bonded to 4 N; its sort is unchecked against measurements", "r²SCAN": 1.11, "HSE06": 1.13, "PBEsol": 1.06}, {"member": "ZrCp(NMe2)3", "note": "3d5/2 of Zr in C11H24N3Zr, bonded to 3 N and 5 C, and to O of the surface; counted from free ZrCp(NMe2)3's Zr bonded to 3 N and 5 C; its sort is unchecked against measurements", "r²SCAN": 0.62, "HSE06": 0.63, "PBEsol": 0.58}, {"member": "Zr(NEtMe)4", "note": "3d5/2 of Zr in C12H33N4Zr, bonded to 4 N, and to O of the surface; counted from free Zr(NEtMe)4's Zr bonded to 4 N; its sort is unchecked against measurements", "r²SCAN": 0.55, "HSE06": 0.54, "PBEsol": 0.49}], "agreement": {"margin": 0.1, "all methods": {"on_each_member's_sign": {"agree": 3, "disagree": 0}, "on_each_pair's_order": {"agree": 2, "disagree": 0, "too_close_to_tell": 1}}, "HSE06 against r²SCAN": {"on_each_member's_sign": {"agree": 3, "disagree": 0}, "on_each_pair's_order": {"agree": 2, "disagree": 0, "too_close_to_tell": 1}, "mean_difference": 0.00667, "mean_absolute_difference_as_percent_of_the_mean_size": 1.8, "mean_absolute_difference_in_changes_between_members_as_percent_of_their_mean_size": 5.4}, "PBEsol against r²SCAN": {"on_each_member's_sign": {"agree": 3, "disagree": 0}, "on_each_pair's_order": {"agree": 2, "disagree": 0, "too_close_to_tell": 1}, "mean_difference": -0.05, "mean_absolute_difference_as_percent_of_the_mean_size": 6.6, "mean_absolute_difference_in_changes_between_members_as_percent_of_their_mean_size": 3.6}}}, {"quantity": "N 1s binding energy from the clean face's vacuum level, in eV", "methods_and_checks": ["Plane-wave PAW DFT in VASP 6.6.1, as the difference of total energies with and without a core hole, corrected on a surface for the hole's periodic images. Each functional takes the same structure, which r²SCAN+rVV10 in our DFT code relaxed, mostly from a learned potential's proposal. Each element's binding energies are tied to one measured line, so the functionals' agreement on their size shows little, and it's their changes between members that test them. The runs have a frozen core, and on our test molecules r²SCAN's 2p shifts of Al, Si, P and S were on average 6 to 7% larger than all-electron PySCF's, by up to 0.6 eV, and some metals' were off by as large a share or more. A small shift whose initial- and final-state parts nearly cancel can be off by a larger one. A member with unlike atoms of an element gives the sort that its note names. Unless the quantity names an element, that atom can be of another element from one member to the next, as the one that binds comes first. Outside metals each face has its own zero, its vacuum level, so a change of binding energy between faces includes that of their potentials, and spectra wouldn't show it as it stands. Members can differ in their site and coverage, and their own records have the known errors."], "members": [{"member": "Zr(NMe2)4", "note": "1s of N in C8H25N4Zr, bonded to H, 2 C and Zr; its sort is unchecked against measurements", "r²SCAN": 405.84, "HSE06": 405.95, "PBEsol": 405.87}, {"member": "ZrCp(NMe2)3", "note": "1s of N in C11H24N3Zr, bonded to H, 2 C and Zr; its sort is unchecked against measurements", "r²SCAN": 405.12, "HSE06": 405.19, "PBEsol": 405.14}, {"member": "Zr(NEtMe)4", "note": "1s of N in C12H33N4Zr, bonded to 2 C and Zr; its sort is unchecked against measurements", "r²SCAN": 402.71, "HSE06": 402.74, "PBEsol": 402.87}], "agreement": {"margin": 0.1, "all methods": {"on_each_member's_sign": {"agree": 3, "disagree": 0}, "on_each_pair's_order": {"agree": 3, "disagree": 0}}, "HSE06 against r²SCAN": {"on_each_member's_sign": {"agree": 3, "disagree": 0}, "on_each_pair's_order": {"agree": 3, "disagree": 0}, "mean_difference": 0.07, "mean_absolute_difference_as_percent_of_the_mean_size": 0.0, "mean_absolute_difference_in_changes_between_members_as_percent_of_their_mean_size": 2.6}, "PBEsol against r²SCAN": {"on_each_member's_sign": {"agree": 3, "disagree": 0}, "on_each_pair's_order": {"agree": 3, "disagree": 0}, "mean_difference": 0.07, "mean_absolute_difference_as_percent_of_the_mean_size": 0.0, "mean_absolute_difference_in_changes_between_members_as_percent_of_their_mean_size": 4.5}}}, {"quantity": "C 1s binding energy from the clean face's vacuum level, in eV", "methods_and_checks": ["Plane-wave PAW DFT in VASP 6.6.1, as the difference of total energies with and without a core hole, corrected on a surface for the hole's periodic images. Each functional takes the same structure, which r²SCAN+rVV10 in our DFT code relaxed, mostly from a learned potential's proposal. Each element's binding energies are tied to one measured line, so the functionals' agreement on their size shows little, and it's their changes between members that test them. The runs have a frozen core, and on our test molecules r²SCAN's 2p shifts of Al, Si, P and S were on average 6 to 7% larger than all-electron PySCF's, by up to 0.6 eV, and some metals' were off by as large a share or more. A small shift whose initial- and final-state parts nearly cancel can be off by a larger one. A member with unlike atoms of an element gives the sort that its note names. Unless the quantity names an element, that atom can be of another element from one member to the next, as the one that binds comes first. Outside metals each face has its own zero, its vacuum level, so a change of binding energy between faces includes that of their potentials, and spectra wouldn't show it as it stands. Members can differ in their site and coverage, and their own records have the known errors."], "members": [{"member": "Zr(NMe2)4", "note": "1s of C in C8H25N4Zr, bonded to 3 H and N; its sort is unchecked against measurements", "r²SCAN": 291.03, "HSE06": 291.05, "PBEsol": 290.98}, {"member": "ZrCp(NMe2)3", "note": "1s of C in C11H24N3Zr, bonded to 3 H and N; its sort is unchecked against measurements", "r²SCAN": 290.63, "HSE06": 290.64, "PBEsol": 290.61}, {"member": "Zr(NEtMe)4", "note": "1s of C in C12H33N4Zr, bonded to 3 H and N; the mean of 1 at 290.53 and 3 at 290.72 in r²SCAN; its sort is unchecked against measurements", "r²SCAN": 290.67, "HSE06": 290.68, "PBEsol": 290.61}], "agreement": {"margin": 0.1, "all methods": {"on_each_member's_sign": {"agree": 3, "disagree": 0}, "on_each_pair's_order": {"agree": 2, "disagree": 0, "too_close_to_tell": 1}}, "HSE06 against r²SCAN": {"on_each_member's_sign": {"agree": 3, "disagree": 0}, "on_each_pair's_order": {"agree": 2, "disagree": 0, "too_close_to_tell": 1}, "mean_difference": 0.0133, "mean_absolute_difference_as_percent_of_the_mean_size": 0.0, "mean_absolute_difference_in_changes_between_members_as_percent_of_their_mean_size": 2.5}, "PBEsol against r²SCAN": {"on_each_member's_sign": {"agree": 3, "disagree": 0}, "on_each_pair's_order": {"agree": 2, "disagree": 0, "too_close_to_tell": 1}, "mean_difference": -0.0433, "mean_absolute_difference_as_percent_of_the_mean_size": 0.0, "mean_absolute_difference_in_changes_between_members_as_percent_of_their_mean_size": 10.0}}}]}